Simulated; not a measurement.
{"fragment": "COOH", "formula": "CHO2", "covered_by": "acac*, 3 in the cell, or 1.9 a nm²", "abbreviations": {"acac": "acetylacetonate, C5H7O2"}, "face": "Rh(111)", "about": "Part of a network of reactions for the thermal atomic layer deposition of Rh on itself. The slab was cut from the crystal at rev-vdW-DF2's lattice (a = 3.811 Å), and is 6.6 Å thick, with its lowest 50% of atoms held. In rev-vdW-DF2's tests of this slab with Cl, CO and an adatom, a finer k-mesh than the energies' moved an energy of adsorption by up to 0.01 eV (0.6%), a wider cell (where the site was the same) by 0.04 eV (2.1%), and more held layers by 0.06 eV (3.0%), where the percentages are of those energies' mean size. The clean slab has no moment in rev-vdW-DF2, but r²SCAN+rVV10 has a magnetic state that is 3 meV an atom lower, which isn't used.", "method": "Plane-wave PAW DFT in our DFT code. rev-vdW-DF2 made the structures and vibrations, from starts that learned potentials proposed, and r²SCAN+rVV10, optB88-vdW and RPBE are single points on those structures. optB88-vdW is close kin to rev-vdW-DF2, so their agreement shows little. RPBE has no dispersion, so it binds large fragments too weakly, to the slab and to each other. A star marks what is adsorbed. Energies are electronic, with no zero-point energy unless they say so. PET-MAD ran with D3 dispersion. The slab is Rh100, with its lowest 50 atoms held, in a cell of 1.57 nm² by 25 Å, with a dipole correction. Its k-mesh is 2×2 shifted for structures and 3×3 for energies, which are extrapolated from a Gaussian smearing of 0.2 eV. Each energy had a search for lower electronic states. rev-vdW-DF2's also tested for a magnet, and the other methods have spin only where it found one. In a bond or a structure the slab's atoms are marked (s) and the layer's (l), and z is from the slab's highest atom under the layer alone. Atoms count as bonded within 1.22 times the sum of their covalent radii plus 0.1 Å, and hollows of different stacking aren't told apart. Wavenumbers are with the slab held still, so by the reduced mass the stretch of a bond to one of its atoms is too low, by up to about half where that atom is much the lighter. The layer is held still too, so the stretch of a heavy atom's bond to one of its light atoms can be several times too low. The layer's copies are spectators, and whatever the equation names is added to them. Every structure has that same count, which stay whole on the slab but are arranged anew, and its energy is taken against the layer alone, as its own search arranged it, which needn't be the lowest way. What is added can squeeze the spectators into the rest of a small cell, which can cost more than on a wide face at this coverage. Only a metal atom that is added, bare or in a complex, may bond to spectators, and not if one of its ligands is their like. Any other bond to one counts as another species, and so as another step. Whether such a layer would form, or last at a process's temperature, isn't tested here.", "the_layer_alone_in_rev-vdW-DF2": {"copies_by_their_bonds": {"C to 1 Rh (×3); O to 1 Rh; O to 2 Rh": 3}}, "known_errors": ["Against 9 binding energies of H, O and small molecules on Ru, Rh and Ir, derived from measurements, the mean absolute error was 0.33 eV (29% of the mean size) in rev-vdW-DF2, 0.49 (43%) in r²SCAN+rVV10, 0.33 (29%) in optB88-vdW and 0.29 (25%) in RPBE. In rev-vdW-DF2, all of them were too strong. RPBE's error is mostly that of NH₃ and two alkanes, which it binds too weakly or not at all. In rev-vdW-DF2, 7 differences between them of over 0.2 eV (0.61 on average) were 25% off, and 100% had the right sign. So rev-vdW-DF2 missed our pass mark (0.2 eV and 25%, with differences under 50% off and 85% right in sign). Trends between faces are barely tested. No measured case had a halogen, a precursor or a large ligand, or was on Mo or a compound.", "That check is of clean faces. Among spectators only two values were checked, water's binding among O on Ru and CO's barrier to burning among O on Rh (with 0.44 of a layer, against the measured 0.5), and the mean absolute error was 0.18 eV (20% of the mean size) in rev-vdW-DF2, 0.33 (37%) in r²SCAN+rVV10, 0.18 (21%) in optB88-vdW and 0.27 (30%) in RPBE. These are too few for a pass.", "A lower arrangement may exist. A fragment that is no step's reactant has seldom had such a start.", "Of 161 random states and tops on covered faces, a search twice as long from another seed found one lower by over 0.1 eV for 29 (18%), by 1.12 eV at most, and only a higher one for 25. It found one for 1 of the 2 that had none.", "In 14 random cases with no spin in the narrower cells, VASP's r²SCAN+rVV10 gave the saddles' heights over their two ends within 0.008 eV of this program's on average (1.0% of their mean size), and 0.04 eV at worst."], "search": "The learned potential PET-MAD relaxed 73 starts, and then 32 changes to the lowest. Some were set aside, as it bonded to a spectator (6 starts); a spectator broke up (4 starts); it broke up (1 start). Another learned potential relaxed the lowest again. DFT relaxed 3 of the proposed structures.", "reaction": "2 H2O(g) + CH4(g) → COOH* + 3.5 H2(g)", "its_energy_eV": {"covered": {"rev-vdW-DF2": 0.79, "r²SCAN+rVV10": 0.85, "optB88-vdW": 0.68, "RPBE": 1.89, "range": "1.21 eV, 115% of their mean size (0.17 eV without RPBE)", "signs": "agree"}, "clean": {"rev-vdW-DF2": 1.16, "r²SCAN+rVV10": 1.21, "optB88-vdW": 1.09, "RPBE": 2.01}}, "rise_from_the_clean_face_eV": {"rev-vdW-DF2": -0.36, "r²SCAN+rVV10": -0.35, "optB88-vdW": -0.4, "RPBE": -0.12, "range": "0.28 eV, 91% of their mean size (0.05 eV without RPBE)", "signs": "agree"}, "in_rev-vdW-DF2": {"bonded": "O to 1 Rh; C to 1 Rh", "bonded_on_the_clean_face": "O to 1 Rh; C to 1 Rh", "bonds_to_the_slab_Å": {"O1–Rh(s)": [2.2], "C2–Rh(s)": [1.96]}, "own_bonds_Å": {"O1–C2": 1.26, "C2–O3": 1.32, "O3–H4": 1.01}, "bader_charge_e": -0.25, "bader_charges_e": {"O1": -1.06, "C2": 1.32, "O3": -1.12, "H4": 0.62}, "work_function_eV": {"the_layer_alone": 4.37, "with_it": 4.5}, "wavenumbers_cm-1": "90 159 167 305 341 509 712 952 1169 1310 1469 2875", "to_the_nearest_spectators_Å": ["H4–O(l) 1.70", "C2–H(l) 2.90", "O1–H(l) 3.02"], "structure_Å": "O1 0.00 0.00 1.96; C2 0.63 -1.08 1.76; O3 1.06 -1.77 2.80; H4 1.59 -2.57 2.47; Rh(s) -0.44 0.65 -0.09; Rh(s) 0.87 -1.65 -0.11; O(l) 2.54 -3.89 1.95; H(l) -2.02 -2.00 2.51; H(l) 1.02 2.80 2.48"}, "notes": ["Some of the clean face's values are from a cell of another width."], "run_times": ["a search for a fragment's layers with the learned potential PET-MAD (226 atoms): 5,466 s on 16 vCPUs (AMD EPYC).", "anneals by molecular dynamics, and relaxations with a learned potential, and not DFT (142 atoms): 129 s on one shared H100.", "relaxations with a learned potential, and not DFT, 2 runs (142 to 146 atoms): 2 to 3 s each on one shared H100.", "rev-vdW-DF2 relaxation of a slab in our DFT code, 7 runs (142 to 146 atoms): 173 to 451 s each on 16 vCPUs (AMD EPYC, Intel Xeon).", "a run of our DFT code that needed more memory (142 atoms): 953 s on 16 vCPUs (AMD EPYC).", "rev-vdW-DF2 single point on a slab in our DFT code, with a search for lower electronic states (142 atoms): 484 s on 32 vCPUs (AMD EPYC).", "a search for a fragment's poses with the learned potential PET-MAD (104 atoms): 664 s on 16 vCPUs (AMD EPYC).", "a search for a fragment's poses among spectators with the learned potential PET-MAD (146 atoms): 1,038 s on 16 vCPUs (Intel Xeon).", "rev-vdW-DF2 single point on a slab in our DFT code, with a search for lower electronic states, 3 runs (142 to 146 atoms): 87 to 1,826 s each on 16 vCPUs (AMD EPYC, Intel Xeon).", "r²SCAN+rVV10 single point on a slab in our DFT code, with a search for lower electronic states, 2 runs (142 to 146 atoms): 516 to 603 s each on 16 vCPUs (AMD EPYC, Intel Xeon).", "optB88-vdW single point on a slab in our DFT code, with a search for lower electronic states, 2 runs (142 to 146 atoms): 153 to 164 s each on 16 vCPUs (AMD EPYC).", "RPBE single point on a slab in our DFT code, with a search for lower electronic states, 2 runs (142 to 146 atoms): 143 to 269 s each on 16 vCPUs (AMD EPYC, Intel Xeon).", "rev-vdW-DF2 force constants of an adsorbate by finite differences in our DFT code (146 atoms): 1,597 s on 16 vCPUs (Intel Xeon)."]}